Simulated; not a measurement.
{"material": "La₄Rh₃ on Si(001)", "family": "metallic compounds on silicon and germanium", "design": {"semiconductor": "Si", "face": "(001)", "contact": "La4Rh3"}, "name": "La₄Rh₃ on Si(001)", "semiconductor": "Si", "semiconductor_face": "(001)", "contact": "La4Rh3", "contact_structure": "relaxed from COD 1541074", "contact_space_group": "I-43d", "spin": "none, so any magnetic order is left out", "terminating_element": null, "segregated_element": null, "method": "Periodic cells of alternating semiconductor and contact, each with two interfaces and its own orientation of the contact, which takes the strain. The learned potential PET-MAD chose each cell's endings and arrangement. Our DFT code then relaxed all but the semiconductor's middle in r²SCAN (PAW, 480 eV). A barrier joins r²SCAN's Fermi level to the bulk's HSE06 band edges through the electrostatic potential in that middle, with spin–orbit coupling in the valence edge. It and the interface energy are means of the cell's two interfaces. The interface energy is against the bulk semiconductor and the strained contact, whose strain energy is the learned potential's, at the chemical potentials given, which are in the middle of any range that is left free, and against the pure element for any added atoms. That with no reservoir has each cell at the potentials that favour it least, of those that the two crystals allow. A relaxation has settled once its forces are under 0.12 eV/Å and the next step promises under 0.03 eV, or once they are under 0.35 eV/Å and two steps have gained under 0.03 eV.", "check_against_measurements": {"summary": "This method failed its comparison with measurements on such contacts. Against published barriers of 12 compound contacts on Si and Ge, half of them sputtered nitrides and most with one reading, it was 0.30 eV off (root mean square). The difference between two contacts was 0.36 eV off, which is worse than the 0.26 eV of predicting none, and had the right sign in only 7 of 18 pairs that differ by 0.2 eV or more. Three of the nitrides, including the worst miss, had an amorphous layer at the interface, which the calculation lacks, but it fails without them too. SiGe and interface energies are unchecked. So these values are this method's, and aren't known to be a real contact's.", "properties": {}}, "notes": ["every interface is clean and at 0 K; the search lets the outer 3 to 4 Å of each crystal mix, which for a reactive metal can take up most or all of the contact, as that may be only 11 Å thick", "the search is short and can miss the lowest arrangement, and the barriers have no image lowering or band bending", "the k-mesh is shifted to leave out the zone's centre, so states at a band's very edge aren't sampled; a negative barrier means that the Fermi level lies in the band, and its size is rough", "VASP supplied the band edges' small steps from the k-mesh to the true extrema, and the spin–orbit shift"], "caution": "Some of these results are doubtful; see the notes after them.", "electron_barrier_eV": 0.46, "hole_barrier_eV": 0.66, "hse06_band_gap_eV": 1.12, "interface_energy_J_per_m2": -0.21, "interface_energy_with_no_reservoir_J_per_m2": 0.17, "values_are": "means over the cells", "cells_without_a_result": 0, "barrier_standard_error_eV": 0.14, "barrier_standard_error_is": "from the 0.14 eV by which such a contact's cells usually scatter", "chemical_potentials_against_the_elements_eV": {"Si": 0.0, "La": -0.65, "Rh": -0.87}, "cells": [{"contact_face": "(100)", "contact_strains_percent": [-4.3, -4.3], "area_angstrom2": 74.0, "formula": "La20Rh19Si90", "electron_barrier_eV": 0.46, "hole_barrier_eV": 0.66, "interface_energy_J_per_m2": -0.21, "rough_electron_barriers_at_the_semiconductors_upper_and_lower_faces_from_the_field_in_its_middle_eV": [0.4, 0.52], "depth_of_the_deepest_atom_whose_bonding_differs_from_the_bulks_angstrom": 4.1, "k_mesh": [4, 4, 1], "largest_force_eV_per_angstrom": 0.045, "relaxation_settled": true, "thickest_mixed_layer_angstrom": 2.0, "contact_atoms": 39, "contact_atoms_over_3.6_angstrom_from_the_semiconductors": 14, "structure_from_the_learned_potential": {"lattice_angstrom": [[3.846, 7.693, 0.0], [-7.693, 3.846, 0.0], [1.017, 1.739, 36.128]], "species": ["La", "Rh", "Rh", "La", "La", "Rh", "La", "Si", "Si", "Si", "Rh", "Rh", "Si", "La", "Si", "Rh", "La", "Si", "Si", "Si", "Si", "Si", "Si", "Si", "Si", "Si", "Si", "Si", "Si", "Si", "Si", "Si", "Si", "Si", "Si", "Si", "Si", "Si", "Si", "Si", "Si", "Si", "Si", "Si", "Si", "Si", "Si", "Si", "Si", "Si", "Si", "Si", "Si", "Si", "Si", "Si", "Si", "Si", "Si", "Si", "Si", "Si", "Si", "Si", "Si", "Si", "Si", "Si", "Si", "Si", "Si", "Si", "Si", "Si", "Si", "Si", "Si", "Si", "Si", "Si", "Si", "Si", "Si", "Si", "Si", "Si", "Si", "Si", "Si", "Si", "Si", "Si", "Rh", "Si", "Si", "Si", "Si", "Rh", "Si", "Si", "Si", "Si", "Si", "Si", "Rh", "La", "La", "La", "La", "Rh", "Rh", "Rh", "La", "La", "Rh", "La", "La", "Rh", "Rh", "La", "La", "Rh", "La", "La", "Rh", "Rh", "La", "La", "Rh"], "cartesian_positions_angstrom": [[-3.575, 8.283, -15.458], [-0.237, 9.055, -15.413], [-1.096, 1.006, -14.918], [-5.856, 3.644, -15.097], [0.888, 6.616, -14.595], [-4.476, 5.666, -13.938], [-2.47, 2.743, -13.162], [-1.279, 8.901, -13.238], [3.091, 7.598, -12.764], [-5.349, 7.616, -12.88], [-3.581, 9.288, -12.654], [0.433, 2.011, -12.544], [0.067, 4.387, -12.509], [-2.34, 6.285, -12.196], [0.442, 7.903, -11.71], [1.671, 5.879, -11.422], [-5.687, 4.04, -11.255], [-3.846, 8.77, -10.334], [-0.026, 2.516, -10.24], [-3.723, 1.952, -10.227], [-0.083, 4.926, -10.071], [-3.965, 6.354, -9.864], [-1.922, 9.505, -8.959], [1.943, 5.708, -8.96], [-1.869, 1.957, -8.856], [-1.935, 5.747, -8.82], [-5.914, 5.868, -8.712], [-5.807, 3.79, -7.565], [1.969, 7.664, -7.578], [-1.834, 7.684, -7.475], [-1.971, 3.83, -7.446], [1.901, 3.924, -7.398], [0.078, 7.695, -6.133], [-3.899, 3.84, -6.133], [-3.804, 7.696, -6.125], [-7.697, 3.827, -6.149], [-0.04, 3.867, -6.087], [0.0, 9.616, -4.76], [-3.846, 5.77, -4.76], [-3.846, 9.616, -4.76], [0.0, 1.923, -4.76], [0.0, 5.77, -4.76], [1.923, 5.77, -3.4], [-1.923, 1.923, -3.4], [-1.923, 5.77, -3.4], [-1.923, 9.616, -3.4], [-5.77, 5.77, -3.4], [1.923, 7.693, -2.04], [-1.923, 3.846, -2.04], [-1.923, 7.693, -2.04], [-5.77, 3.846, -2.04], [-5.77, 7.693, -2.04], [-3.846, 7.693, -0.68], [-7.693, 3.846, -0.68], [0.0, 3.846, -0.68], [0.0, 7.693, -0.68], [-3.846, 3.846, -0.68], [-3.846, 9.616, 0.68], [0.0, 1.923, 0.68], [0.0, 5.77, 0.68], [0.0, 9.616, 0.68], [-3.846, 5.77, 0.68], [-1.923, 5.77, 2.04], [-1.923, 9.616, 2.04], [-5.77, 5.77, 2.04], [1.923, 5.77, 2.04], [-1.923, 1.923, 2.04], [-1.923, 7.693, 3.4], [-5.77, 3.846, 3.4], [-5.77, 7.693, 3.4], [1.923, 7.693, 3.4], [-1.923, 3.846, 3.4], [0.0, 3.846, 4.76], [0.0, 7.693, 4.76], [-3.846, 3.846, 4.76], [-3.846, 7.693, 4.76], [-3.846, 11.539, 4.76], [0.018, 5.771, 6.139], [0.007, 9.607, 6.131], [-3.841, 5.759, 6.103], [-3.886, 9.618, 6.114], [-0.019, 1.941, 6.126], [-1.957, 9.568, 7.433], [-5.758, 5.863, 7.43], [-1.932, 5.61, 7.473], [1.927, 5.832, 7.528], [-1.937, 1.93, 7.521], [-5.769, 3.888, 8.666], [-1.91, 7.512, 8.774], [-5.696, 7.75, 8.838], [1.97, 7.756, 8.922], [-1.876, 3.77, 8.984], [-2.034, 9.466, 10.05], [-0.03, 7.75, 10.155], [-7.553, 3.891, 10.208], [0.146, 3.748, 10.23], [-4.049, 3.771, 10.261], [-2.692, 5.714, 10.407], [-3.903, 7.734, 10.357], [-0.228, 5.767, 11.418], [0.612, 1.895, 11.71], [-3.76, 9.719, 11.722], [-0.265, 9.582, 11.749], [-4.594, 5.652, 11.917], [-5.71, 3.552, 12.318], [1.913, 7.782, 12.657], [-1.972, 3.758, 12.763], [-2.24, 7.481, 13.129], [1.969, 4.16, 13.807], [-0.082, 5.986, 13.83], [-3.766, 9.964, 14.103], [-4.096, 5.315, 14.196], [-6.852, 4.898, 14.953], [-4.438, 2.32, 14.982], [-1.764, 1.94, 15.452], [-1.002, 4.492, 16.235], [1.52, 6.924, 16.454], [-1.154, 7.344, 16.203], [1.652, 3.906, 17.194], [-3.327, 9.069, 16.931], [-4.046, 5.776, 17.13], [-5.768, 3.64, 17.886], [0.105, 1.766, 18.367], [-3.445, 2.147, 18.276], [-1.219, 4.25, 19.09], [2.724, 6.932, 18.978], [-1.303, 6.703, 19.462], [1.551, 4.842, 20.427], [-3.894, 7.676, 19.342]]}, "structure_relaxed_in_r2scan": {"lattice_angstrom": [[3.846, 7.693, 0.0], [-7.693, 3.846, 0.0], [1.044, 1.666, 36.308]], "species": ["La", "Rh", "Rh", "La", "La", "Rh", "La", "Si", "Si", "Si", "Rh", "Rh", "Si", "La", "Si", "Rh", "La", "Si", "Si", "Si", "Si", "Si", "Si", "Si", "Si", "Si", "Si", "Si", "Si", "Si", "Si", "Si", "Si", "Si", "Si", "Si", "Si", "Si", "Si", "Si", "Si", "Si", "Si", "Si", "Si", "Si", "Si", "Si", "Si", "Si", "Si", "Si", "Si", "Si", "Si", "Si", "Si", "Si", "Si", "Si", "Si", "Si", "Si", "Si", "Si", "Si", "Si", "Si", "Si", "Si", "Si", "Si", "Si", "Si", "Si", "Si", "Si", "Si", "Si", "Si", "Si", "Si", "Si", "Si", "Si", "Si", "Si", "Si", "Si", "Si", "Si", "Si", "Rh", "Si", "Si", "Si", "Si", "Rh", "Si", "Si", "Si", "Si", "Si", "Si", "Rh", "La", "La", "La", "La", "Rh", "Rh", "Rh", "La", "La", "Rh", "La", "La", "Rh", "Rh", "La", "La", "Rh", "La", "La", "Rh", "Rh", "La", "La", "Rh"], "cartesian_positions_angstrom": [[-3.614, 8.365, -15.39], [-0.18, 9.168, -15.388], [-1.147, 1.136, -14.862], [-5.844, 3.703, -15.031], [0.816, 6.742, -14.584], [-4.444, 5.835, -14.027], [-2.421, 2.841, -13.055], [-1.248, 8.976, -13.208], [3.076, 7.616, -12.703], [-5.261, 7.444, -12.539], [-3.563, 9.275, -12.655], [0.43, 2.013, -12.529], [0.138, 4.411, -12.53], [-2.251, 6.315, -12.143], [0.523, 7.919, -11.724], [1.708, 5.827, -11.396], [-5.602, 4.08, -11.231], [-3.842, 8.83, -10.285], [-0.038, 2.494, -10.217], [-3.712, 1.936, -10.219], [-0.074, 4.889, -10.06], [-3.981, 6.435, -9.868], [-1.904, 9.514, -8.937], [1.945, 5.712, -8.934], [-1.87, 1.936, -8.824], [-1.948, 5.746, -8.83], [-5.912, 5.866, -8.682], [-5.794, 3.787, -7.535], [1.96, 7.654, -7.553], [-1.844, 7.674, -7.475], [-1.969, 3.832, -7.45], [1.898, 3.931, -7.385], [0.068, 7.695, -6.125], [-3.889, 3.839, -6.123], [-3.809, 7.692, -6.122], [-7.696, 3.826, -6.141], [-0.043, 3.866, -6.088], [0.0, 9.616, -4.76], [-3.846, 5.77, -4.76], [-3.846, 9.616, -4.76], [0.0, 1.923, -4.76], [0.0, 5.77, -4.76], [1.923, 5.77, -3.4], [-1.923, 1.923, -3.4], [-1.923, 5.77, -3.4], [-1.923, 9.616, -3.4], [-5.77, 5.77, -3.4], [1.923, 7.693, -2.04], [-1.923, 3.846, -2.04], [-1.923, 7.693, -2.04], [-5.77, 3.846, -2.04], [-5.77, 7.693, -2.04], [-3.846, 7.693, -0.68], [-7.693, 3.846, -0.68], [0.0, 3.846, -0.68], [0.0, 7.693, -0.68], [-3.846, 3.846, -0.68], [-3.846, 9.616, 0.68], [0.0, 1.923, 0.68], [0.0, 5.77, 0.68], [0.0, 9.616, 0.68], [-3.846, 5.77, 0.68], [-1.923, 5.77, 2.04], [-1.923, 9.616, 2.04], [-5.77, 5.77, 2.04], [1.923, 5.77, 2.04], [-1.923, 1.923, 2.04], [-1.923, 7.693, 3.4], [-5.77, 3.846, 3.4], [-5.77, 7.693, 3.4], [1.923, 7.693, 3.4], [-1.923, 3.846, 3.4], [0.0, 3.846, 4.76], [0.0, 7.693, 4.76], [-3.846, 3.846, 4.76], [-3.846, 7.693, 4.76], [-3.846, 11.539, 4.76], [0.037, 5.768, 6.117], [-0.007, 9.607, 6.138], [-3.825, 5.76, 6.102], [-3.868, 9.617, 6.124], [-0.021, 1.942, 6.136], [-1.953, 9.579, 7.455], [-5.748, 5.869, 7.434], [-1.894, 5.63, 7.445], [1.935, 5.83, 7.524], [-1.952, 1.947, 7.529], [-5.774, 3.917, 8.682], [-1.944, 7.469, 8.816], [-5.697, 7.753, 8.855], [1.949, 7.756, 8.906], [-1.9, 3.805, 8.986], [-1.976, 9.497, 9.969], [-0.033, 7.703, 10.183], [-7.58, 3.92, 10.208], [0.124, 3.742, 10.23], [-4.052, 3.801, 10.281], [-2.7, 5.72, 10.49], [-3.886, 7.731, 10.338], [-0.208, 5.741, 11.471], [0.584, 1.91, 11.737], [-3.764, 9.711, 11.673], [-0.238, 9.566, 11.728], [-4.617, 5.724, 11.986], [-5.703, 3.571, 12.174], [1.925, 7.777, 12.634], [-1.956, 3.726, 12.767], [-2.29, 7.482, 13.133], [1.931, 4.245, 13.94], [-0.084, 5.998, 13.894], [-3.641, 9.9, 14.077], [-4.081, 5.11, 14.228], [-6.84, 4.793, 14.904], [-4.367, 2.226, 14.974], [-1.735, 1.848, 15.618], [-1.104, 4.453, 16.258], [1.444, 6.928, 16.621], [-1.254, 7.26, 16.231], [1.625, 4.08, 17.38], [-3.275, 9.201, 17.141], [-4.117, 5.953, 17.101], [-5.727, 3.697, 18.018], [0.123, 1.792, 18.533], [-3.428, 2.305, 18.488], [-1.152, 4.196, 19.234], [2.631, 6.976, 19.234], [-1.316, 6.67, 19.468], [1.535, 4.848, 20.687], [-3.93, 7.735, 19.526]]}}], "notes_on_the_results": {"notes": ["in its cell the two crystals have mixed, so the interface isn't abrupt: the barrier there is that of the mixed layer found, and not of the contact's own crystal and face, and the interface energy includes the heat of that reaction, as far as this thin cell and short search let it go", "the search could add or remove atoms at the chemical potentials given, as if from a reservoir, and the interface energy includes what that gained; had the two crystals been their only source, with pure elements left over, the same cells would give 0.17 J/m², or less if those elements reacted in turn"]}, "run_times": ["structure search with the learned potential PET-MAD (129 atoms): 689 s on 16 vCPUs (AMD EPYC).", "r²SCAN relaxation in our DFT code (129 atoms): 165 s on 16 vCPUs (AMD EPYC).", "r²SCAN single point in our DFT code (129 atoms): 392 s on 16 vCPUs (AMD EPYC)."]}